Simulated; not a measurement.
{"material": "amorphous Al₀.₅Ti₀.₅O₁.₅N₀.₁₇ on 4H-SiC", "family": "amorphous insulators on GaN and silicon carbide", "design": {"channel": "4H-SiC", "host": "Ti", "guest": "Al", "share": 0.5, "nitrogen": 0.1}, "what": "one cell of amorphous Al₀.₅Ti₀.₅O₁.₅N₀.₁₇", "formula": "Al21Ti21N7O63", "method": "Quenched from the melt with the learned potential PET-MAD, which also gave the vibrations, and relaxed with its cell in r²SCAN (our DFT code). The gap with vibrations is from one snapshot, so its difference from the gap at rest is noisy. A gap is at Γ. It passes over one filled level for every 20 anions, and up to as many empty ones that are spread over fewer than ten atoms. The optical permittivity is from r²SCAN in VASP.", "check_against_measurements": {"summary": "Barriers for holes were compared with 18 photoemission values from three groups, mostly of simple oxides on GaN. A change of insulator within one group's values was 0.63 eV off, against 1.03 eV for predicting no change, but among the metal oxides alone it was hardly better than predicting no change. Barriers for electrons failed the same check (1.6 eV off, no better than no change), and oxynitrides, the interface's own dipole and the other properties are unchecked.", "properties": {"barrier for holes": {"bar": "missed, with an error in a change of 0.63 eV, where 0.5 was allowed and predicting no change gives 1.03", "least_change_taken_as_resolved": "0.65 eV"}}, "failed": {"barrier for electrons": "an error in a change of 1.63 eV, against a bar of 0.50 and 1.60 for predicting no change"}}, "known_limit": "Against 12 measured cases on GaN and SiC, ten of this method's conduction edges were within about 0.8 eV, as often high as low. MgO's was about 3 eV too low, and that of an oxide of Al and Ti 1.5 eV too high. So a change in the barrier for electrons between insulators was no better than predicting none.", "caveats": ["By our own rule, a cell is partly crystallised if its cations' strongest Bragg peak is over half a perfect crystal's. Glassy ones have 0.15 to 0.4 of it, and some lie between.", "The hybrid's gaps of these glasses can miss those of real films by about 2 eV either way. Silica's is 9.9 eV against a measured 8.9 (Afanas'ev and Stesmans, 2000), and MgO's barriers on GaN are 2.3 eV for holes and 0.1 for electrons, against a measured 1.2 and 2.8 (Supardan and colleagues, 2019)."], "quench_ps": 14.1, "partly_crystallised": false, "density_g_cm3": 3.265, "optical_permittivity_zz": 3.784, "gap_ev": {"r2scan": 2.647, "hse06": 3.824, "dielectric_dependent_pbe0": 4.729, "dielectric_dependent_pbe0_with_vibrations": 4.84}, "cations": {"Al": {"anions_around": 4.476, "median_bond_angstrom": 1.813}, "Ti": {"anions_around": 5.381, "median_bond_angstrom": 1.955}}, "largest_force_left_ev_angstrom": 0.056, "structure_from_learned_potential": {"lattice_angstrom": [[11.091, 0.0, 0.0], [0.0, 11.091, 0.0], [0.0, 0.0, 11.091]], "sites_fractional": [["O", 0.2559, 0.8599, 0.8921], ["Al", 0.719, 0.3658, 0.2556], ["Al", 0.7394, 0.4241, 0.5449], ["Al", 0.1483, 0.8987, 0.6061], ["Ti", 0.8896, 0.8767, 0.8224], ["O", 0.208, 0.0226, 0.6889], ["O", 0.5873, 0.3666, 0.5957], ["O", 0.4351, 0.1901, 0.6657], ["Ti", 0.2119, 0.4057, 0.7741], ["N", 0.3573, 0.0672, 0.8896], ["O", 0.2188, 0.6391, 0.0604], ["Ti", 0.8062, 0.729, 0.56], ["Al", 0.4972, 0.0375, 0.277], ["O", 0.2222, 0.2411, 0.0471], ["O", 0.8128, 0.424, 0.139], ["O", 0.187, 0.2396, 0.7918], ["O", 0.502, 0.648, 0.4054], ["O", 0.6563, 0.5786, 0.2047], ["O", 0.3842, 0.5713, 0.5864], ["Al", 0.4921, 0.1533, 0.8144], ["Ti", 0.3471, 0.5822, 0.38], ["Ti", 0.7483, 0.5839, 0.8117], ["Al", 0.7964, 0.0932, 0.2109], ["Al", 0.3591, 0.1692, 0.0206], ["O", 0.8885, 0.4391, 0.45], ["O", 0.752, 0.7438, 0.3935], ["Ti", 0.0389, 0.5006, 0.5178], ["O", 0.7241, 0.6779, 0.9536], ["O", 0.7357, 0.802, 0.1531], ["Al", 0.5912, 0.2036, 0.0839], ["O", 0.8727, 0.701, 0.7513], ["Ti", 0.9457, 0.4245, 0.7967], ["O", 0.961, 0.1123, 0.4943], ["O", 0.8201, 0.4517, 0.6933], ["O", 0.5616, 0.9053, 0.3305], ["O", 0.0034, 0.2597, 0.0746], ["Ti", 0.579, 0.9157, 0.6566], ["N", 0.5751, 0.9994, 0.8043], ["Ti", 0.0496, 0.6861, 0.7099], ["O", 0.7144, 0.5876, 0.5453], ["Ti", 0.8581, 0.3124, 0.0114], ["O", 0.516, 0.8352, 0.9855], ["Al", 0.0286, 0.9665, 0.0621], ["Ti", 0.427, 0.4114, 0.6087], ["O", 0.5948, 0.5569, 0.7801], ["O", 0.7901, 0.996, 0.3454], ["O", 0.0681, 0.2122, 0.3177], ["N", 0.4353, 0.8432, 0.695], ["Ti", 0.2177, 0.3243, 0.4364], ["Al", 0.1333, 0.2848, 0.1797], ["O", 0.6502, 0.0509, 0.5635], ["O", 0.9163, 0.0331, 0.1401], ["O", 0.6724, 0.4347, 0.3901], ["O", 0.1119, 0.4443, 0.174], ["O", 0.2702, 0.2895, 0.2794], ["Al", 0.2709, 0.173, 0.6536], ["Ti", 0.7336, 0.0853, 0.8558], ["O", 0.7751, 0.2509, 0.5326], ["O", 0.8163, 0.2392, 0.2883], ["O", 0.7539, 0.9215, 0.9229], ["O", 0.0947, 0.0648, 0.9441], ["O", 0.3409, 0.9777, 0.291], ["N", 0.5736, 0.3388, 0.1835], ["O", 0.8576, 0.0345, 0.7615], ["Ti", 0.4438, 0.2881, 0.2921], ["O", 0.4956, 0.2342, 0.9562], ["O", 0.9501, 0.6309, 0.1083], ["Al", 0.6701, 0.8207, 0.0137], ["Ti", 0.4356, 0.9065, 0.8648], ["Al", 0.3516, 0.7047, 0.6721], ["N", 0.0799, 0.4983, 0.688], ["O", 0.1826, 0.5013, 0.4317], ["O", 0.2743, 0.7181, 0.3365], ["O", 0.265, 0.3433, 0.615], ["O", 0.3436, 0.6449, 0.8244], ["O", 0.133, 0.9067, 0.1683], ["Al", 0.2086, 0.0057, 0.8519], ["Ti", 0.6499, 0.6062, 0.3793], ["Al", 0.6215, 0.2066, 0.605], ["Ti", 0.8131, 0.0297, 0.506], ["O", 0.3919, 0.3789, 0.4427], ["O", 0.3821, 0.4204, 0.7852], ["O", 0.6903, 0.7962, 0.6625], ["O", 0.2024, 0.7466, 0.6278], ["N", 0.8496, 0.4865, 0.9235], ["O", 0.1161, 0.4251, 0.9142], ["O", 0.5056, 0.1702, 0.3785], ["O", 0.0299, 0.8608, 0.7072], ["O", 0.0936, 0.6615, 0.8624], ["O", 0.6395, 0.0786, 0.1788], ["Al", 0.1034, 0.093, 0.4231], ["Al", 0.5237, 0.4967, 0.1493], ["Al", 0.4608, 0.5392, 0.8623], ["Ti", 0.9152, 0.2722, 0.4302], ["O", 0.6497, 0.2044, 0.7637], ["O", 0.138, 0.9365, 0.4466], ["O", 0.4897, 0.5341, 0.0087], ["O", 0.4322, 0.1509, 0.1608], ["N", 0.7452, 0.1932, 0.0012], ["O", 0.3995, 0.5037, 0.2489], ["Al", 0.0953, 0.2293, 0.9382], ["Al", 0.7046, 0.8638, 0.2939], ["O", 0.9795, 0.8635, 0.9484], ["O", 0.2269, 0.1602, 0.4968], ["Al", 0.2334, 0.7104, 0.9223], ["Ti", 0.091, 0.544, 0.0554], ["Ti", 0.2249, 0.8756, 0.2973], ["Ti", 0.7997, 0.5914, 0.0845], ["O", 0.9682, 0.6552, 0.5445], ["O", 0.8653, 0.8887, 0.5431], ["O", 0.0589, 0.3274, 0.5134], ["O", 0.9476, 0.2722, 0.8545]]}, "structure_after_r2scan": {"lattice_angstrom": [[11.091, 0.102, 0.113], [0.102, 11.189, -0.138], [0.113, -0.138, 10.98]], "sites_fractional": [["O", 0.2571, 0.8619, 0.8969], ["Al", 0.7151, 0.3665, 0.2574], ["Al", 0.7396, 0.4261, 0.5442], ["Al", 0.1508, 0.8972, 0.603], ["Ti", 0.8898, 0.8741, 0.8194], ["O", 0.2097, 0.0207, 0.6875], ["O", 0.5889, 0.3655, 0.6004], ["O", 0.4348, 0.1884, 0.6672], ["Ti", 0.2094, 0.4061, 0.777], ["N", 0.3579, 0.0657, 0.8886], ["O", 0.2145, 0.6412, 0.0646], ["Ti", 0.8128, 0.7296, 0.5587], ["Al", 0.4982, 0.0305, 0.2677], ["O", 0.2183, 0.241, 0.0474], ["O", 0.8046, 0.43, 0.1406], ["O", 0.1869, 0.241, 0.793], ["O", 0.4965, 0.6526, 0.4158], ["O", 0.646, 0.5825, 0.2103], ["O", 0.3833, 0.5688, 0.592], ["Al", 0.4929, 0.1517, 0.8134], ["Ti", 0.342, 0.5885, 0.3868], ["Ti", 0.7472, 0.5851, 0.8052], ["Al", 0.7918, 0.0933, 0.2056], ["Al", 0.3566, 0.1692, 0.0203], ["O", 0.8878, 0.4347, 0.4458], ["O", 0.7504, 0.7424, 0.3939], ["Ti", 0.0357, 0.4967, 0.5173], ["O", 0.7201, 0.6799, 0.949], ["O", 0.7439, 0.7884, 0.1482], ["Al", 0.5882, 0.2057, 0.0827], ["O", 0.879, 0.6975, 0.751], ["Ti", 0.9436, 0.4242, 0.7969], ["O", 0.9604, 0.1126, 0.4919], ["O", 0.8211, 0.45, 0.6901], ["O", 0.565, 0.9003, 0.3172], ["O", 0.9992, 0.265, 0.0757], ["Ti", 0.5855, 0.9175, 0.6596], ["N", 0.5775, 0.0001, 0.8073], ["Ti", 0.0558, 0.6846, 0.7072], ["O", 0.7178, 0.5915, 0.55], ["Ti", 0.8547, 0.3186, 0.0126], ["O", 0.5182, 0.8444, 0.9944], ["Al", 0.0286, 0.9659, 0.0571], ["Ti", 0.4282, 0.4114, 0.6117], ["O", 0.5938, 0.557, 0.7769], ["O", 0.7899, 0.9927, 0.3362], ["O", 0.0619, 0.201, 0.31], ["N", 0.4444, 0.8422, 0.697], ["Ti", 0.2233, 0.3274, 0.4427], ["Al", 0.1284, 0.2851, 0.1818], ["O", 0.655, 0.051, 0.5624], ["O", 0.91, 0.0331, 0.1282], ["O", 0.6704, 0.4396, 0.3935], ["O", 0.1081, 0.4445, 0.1816], ["O", 0.2661, 0.2905, 0.2827], ["Al", 0.2721, 0.1707, 0.6539], ["Ti", 0.7355, 0.0849, 0.8594], ["O", 0.7758, 0.2531, 0.53], ["O", 0.8109, 0.2385, 0.2844], ["O", 0.7552, 0.9249, 0.9266], ["O", 0.094, 0.0651, 0.9424], ["O", 0.3429, 0.9717, 0.2827], ["N", 0.5683, 0.3388, 0.1896], ["O", 0.8598, 0.0323, 0.7631], ["Ti", 0.4418, 0.2776, 0.2948], ["O", 0.492, 0.2337, 0.9568], ["O", 0.9457, 0.6271, 0.1085], ["Al", 0.6727, 0.823, 0.0131], ["Ti", 0.4379, 0.9066, 0.8699], ["Al", 0.3579, 0.7065, 0.6771], ["N", 0.0776, 0.496, 0.6879], ["O", 0.1855, 0.5005, 0.4379], ["O", 0.267, 0.7218, 0.3412], ["O", 0.267, 0.3423, 0.6184], ["O", 0.3538, 0.6544, 0.8322], ["O", 0.1304, 0.9081, 0.1651], ["Al", 0.2111, 0.0041, 0.8506], ["Ti", 0.645, 0.6094, 0.3848], ["Al", 0.63, 0.2076, 0.6068], ["Ti", 0.8159, 0.0274, 0.498], ["O", 0.397, 0.3754, 0.4444], ["O", 0.3779, 0.4253, 0.7904], ["O", 0.7044, 0.804, 0.6719], ["O", 0.2104, 0.7486, 0.6285], ["N", 0.8431, 0.4891, 0.9223], ["O", 0.1104, 0.4279, 0.918], ["O", 0.5042, 0.1602, 0.3758], ["O", 0.0285, 0.8581, 0.7], ["O", 0.1032, 0.6624, 0.8574], ["O", 0.6372, 0.0769, 0.1693], ["Al", 0.1058, 0.0939, 0.4219], ["Al", 0.5182, 0.497, 0.1559], ["Al", 0.4622, 0.5405, 0.8656], ["Ti", 0.9168, 0.2691, 0.4231], ["O", 0.6506, 0.2014, 0.7657], ["O", 0.141, 0.9391, 0.4445], ["O", 0.4942, 0.5265, 0.0109], ["O", 0.4292, 0.1488, 0.1596], ["N", 0.7439, 0.2008, 0.0015], ["O", 0.3898, 0.5131, 0.2513], ["Al", 0.0919, 0.228, 0.9384], ["Al", 0.7104, 0.8574, 0.2902], ["O", 0.9818, 0.8602, 0.9439], ["O", 0.2273, 0.1611, 0.4962], ["Al", 0.2337, 0.7139, 0.9281], ["Ti", 0.0903, 0.5426, 0.0623], ["Ti", 0.2247, 0.875, 0.2918], ["Ti", 0.793, 0.5985, 0.0855], ["O", 0.9722, 0.6541, 0.5395], ["O", 0.8694, 0.8873, 0.5314], ["O", 0.0601, 0.326, 0.5076], ["O", 0.9478, 0.274, 0.8545]]}, "run_times": ["r²SCAN and HSE06 on the channel's crystal in our DFT code (8 atoms): 8 s on 16 vCPUs (Intel Xeon).", "melt, quench and vibrations of the glass with PET-MAD, 6 runs (112 atoms): 2,227 to 2,305 s each on 4 vCPUs (AMD EPYC).", "r²SCAN relaxation of the glass in our DFT code, 6 runs (112 atoms): 220 to 938 s each on 16 vCPUs (AMD EPYC).", "levels of the glass in our DFT code, once with HSE06 and twice with dielectric-dependent PBE0, 6 runs (112 atoms): 280 to 652 s each on 16 vCPUs (AMD EPYC).", "melt and quench of the insulator on the channel with PET-MAD, 10 runs (286 atoms): 1,149 to 1,567 s each on 16 vCPUs (AMD EPYC).", "r²SCAN relaxation of the stack in our DFT code, 10 runs (382 atoms): 192 to 614 s each on 16 vCPUs (Intel Xeon)."]}